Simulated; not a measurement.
{"formula": "Ag2CuSbSe4", "space_group": "I-42m", "property": "Seebeck coefficient against doping and temperature", "of": {"carriers": "electrons"}, "method": {"name": "Boltzmann equation at a constant relaxation time, on r²SCAN's bands with spin–orbit coupling and without rVV10", "program": "The DFT code and BoltzTraP2 26.3.1", "known_error": "In our tests on six undoped semimetals at 300 K, it had the wrong sign in four, and missed the measured coefficients by 9 to 177 μV/K. In later tests with the DFT code on ScAs and WSi₂, whose bands overlap by over 1 eV, it had the right signs, and missed their small coefficients by up to 7 μV/K. Our only test on a doped crystal whose bands overlap by over 0.1 eV in r²SCAN was Cu₃SbSe₄, which is really a semiconductor, and there it missed measured coefficients by up to 340 μV/K."}, "notes": ["BoltzTraP2 interpolated the bands from 480 k-points that symmetry leaves distinct, and misses further points near the edges by about 1 meV.", "Each mass is that of one parabolic band with as many electrons and the same conductivity or Seebeck coefficient. Those are of the electrons alone, and count the undoped crystal's own among them.", "The values without an axis are for grains of all orientations side by side.", "While one sign of carrier conducts, the coefficient depends on how the relaxation time changes with energy, and not on its length. The second set of values has scattering in proportion to the density of states, which in doped crystals missed measurements by more, nearly always falling short, and sometimes had the wrong sign. Among undoped semimetals it had the measured sign in CoSi, NbP, NbAs, TaAs and ScAs, but on r²SCAN's bands not in Fe₂VAl.", "Doping only moves the Fermi level in the static crystal's bands, which is crude at 10²¹ per cm³. Phonon drag and polarons are left out, and whether the crystal can be so doped or so heated isn't calculated.", "The remaining notes are on the crystal's structure and ground state.", "r²SCAN+rVV10 puts Cu's and Ag's filled d levels too high, so such a compound's gap is typically 0.6 to 1.1 eV too narrow, and can close."], "caution": "Some of these results are doubtful; see the notes after them.", "values": {"net_doping_per_cm3": [1e+18, 1e+19, 1e+20, 1e+21], "seebeck_coefficient_microvolt_per_K": {"300 K": [13, 12, 4, -31], "600 K": [15, 14, 1, -60], "900 K": [12, 11, -1, -68]}, "seebeck_coefficient_with_scattering_by_density_of_states_microvolt_per_K": {"300 K": [-12, -12, -17, 3], "600 K": [-24, -24, -25, -4], "900 K": [-26, -26, -26, -13]}, "seebeck_coefficient_by_axis_microvolt_per_K": {"a": {"300 K": [8, 7, -2, -34], "600 K": [1, 0, -14, -66], "900 K": [-10, -11, -22, -78]}, "c": {"300 K": [27, 27, 23, -7], "600 K": [62, 61, 54, -14], "900 K": [89, 88, 82, 5]}}, "conductivity_over_relaxation_time_1e18_per_ohm_m_s": {"300 K": [18, 18, 18, 36], "600 K": [22, 22, 21, 36], "900 K": [27, 27, 27, 37]}, "conductivity_over_relaxation_time_by_axis_1e18_per_ohm_m_s": {"a": {"300 K": [21, 21, 20, 49], "600 K": [25, 25, 25, 48], "900 K": [31, 31, 32, 49]}, "c": {"300 K": [14, 14, 13, 11], "600 K": [15, 15, 14, 12], "900 K": [18, 18, 17, 13]}}, "undoped_seebeck_coefficient_microvolt_per_K": {"300 K": 13, "600 K": 16, "900 K": 12}, "undoped_seebeck_coefficient_with_scattering_by_density_of_states_microvolt_per_K": {"300 K": -12, "600 K": -24, "900 K": -26}, "undoped_seebeck_coefficient_by_axis_microvolt_per_K": {"a": {"300 K": 8, "600 K": 1, "900 K": -10}, "c": {"300 K": 27, "600 K": 62, "900 K": 89}}, "undoped_conductivity_over_relaxation_time_1e18_per_ohm_m_s": {"300 K": 18, "600 K": 22, "900 K": 27}, "undoped_conductivity_over_relaxation_time_by_axis_1e18_per_ohm_m_s": {"a": {"300 K": 21, "600 K": 25, "900 K": 31}, "c": {"300 K": 14, "600 K": 15, "900 K": 18}}, "undoped_carriers_of_each_sign_per_cm3": {"300 K": 1.7e+20, "600 K": 2.3e+20, "900 K": 3.4e+20}, "fermi_level_above_the_conduction_band_bottom_eV": {"300 K": [0.17, 0.17, 0.19, 0.39], "600 K": [0.18, 0.18, 0.2, 0.38], "900 K": [0.19, 0.19, 0.21, 0.36]}, "conductivity_mass_in_electron_masses": {"300 K": [0.45, 0.45, 0.48, 0.78], "600 K": [0.53, 0.53, 0.55, 0.79], "900 K": [0.64, 0.64, 0.65, 0.84]}, "seebeck_mass_in_electron_masses": {"300 K": [0.6, 0.6, 0.62, 1.0], "600 K": [0.7, 0.7, 0.72, 1.1], "900 K": [0.84, 0.84, 0.86, 1.1]}, "highest_power_factor_over_relaxation_time_1e10_W_per_m_K2_s": {"300 K": 3.5, "600 K": 13, "900 K": 17}, "doping_at_that_power_factor_per_cm3": {"300 K": 1e+21, "600 K": 1e+21, "900 K": 1e+21}, "seebeck_coefficient_at_that_power_factor_microvolt_per_K": {"300 K": -31, "600 K": -60, "900 K": -68}, "overlap_of_these_bands_eV": 0.24}, "structure": {"cell": {"a": 5.709, "c": 12.429}, "sites": [["Ag", "4d", 0, 0.5, 0.25], ["Cu", "2a", 0, 0, 0], ["Sb", "2b", 0, 0, 0.5], ["Se", "8i", 0.2373, 0.2373, 0.1165]], "relaxed_in": "r²SCAN+rVV10", "starting_structure": "a calculated one from the Alexandria database"}, "ground_state": {"method": "r²SCAN+rVV10", "program": "dft", "energy_above_hull_meV_per_atom": 58, "magnetic_order": "none"}, "notes_on_the_results": {"notes": ["The undoped crystal's own electrons and holes change the coefficient by 10 μV/K or more up to 10²⁰ per cm³ at 300 K, up to 10²⁰ at 600 K and up to 10²¹ at 900 K, and the second set's often at heavier doping and lower temperature too. Those values, of which some even have their sign reversed, hang on the overlap, and on giving electrons and holes the same relaxation time. r²SCAN can close a real gap.", "The bands have an overlap of 0.24 eV, against an overlap of 0.28 eV without spin–orbit coupling. A narrow gap or an overlap can change much with the method, and these results with it.", "Within 0.3 eV of their bottom, the conduction bands have minima at the zone-boundary point k = (0.5, 0.5, 0) (2 valleys) and at a point near k = (0, 0, 0.19) (2 valleys, 0.25 eV higher). Here k is in the reciprocal axes of the conventional cell. Valleys with a barrier of under 15 meV between them count as one.", "If the real crystal has a gap, even HSE06 may leave it too narrow or closed, since the structure was relaxed without one, which can move the bonds that set it.", "The undoped values hang on the overlap, and the coefficient above all on the assumption that electrons and holes have the same relaxation time. At 300, 600 and 900 K the two sets disagree even in its sign, so the bands alone don't settle it.", "The highest power factor is sought among the dopings of 10¹⁷ to 10²¹ per cm³ that give the coefficient the carriers' own sign, and leave the Fermi level within 0.5 eV of the overlap. At 300, 600 and 900 K it is still rising at one of those limits. At 300, 600 and 900 K its coefficient is under 100 μV/K in size, so the carriers' own conduction of heat would leave a poor thermoelectric."]}, "run_times": {"this_property": ["r²SCAN single point, 2 runs (8 atoms): 12 s (75 k-points) and 35 s (432 k-points) on 4 vCPUs (AMD EPYC).", "r²SCAN single point with band energies, 2 runs (8 atoms, 245 k-points): 16 s (bands at 7 k-points) and 31 s (bands at 105 k-points) on 4 vCPUs (AMD EPYC).", "r²SCAN single point with band energies (8 atoms, 245 k-points, bands at 336 k-points): 26 s on 16 vCPUs (AMD EPYC).", "r²SCAN+SOC single point with band energies, 4 runs (8 atoms, 256 k-points): from 30 s (bands at 27 k-points) to 1.8 min (bands at 253 k-points) on 16 vCPUs (AMD EPYC), summing to 4.3 min.", "BoltzTraP2, band interpolation and Boltzmann transport (8 atoms, 12 bands, 480 irreducible k-points): 13 s on 4 vCPUs (Intel Xeon).", "BoltzTraP2, band interpolation and search for valleys (8 atoms, 12 bands, 480 irreducible k-points): 16 s on 4 vCPUs (Intel Xeon).", "Together these used 84 vCPU-minutes."]}}